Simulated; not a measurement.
{"formula": "Ba3SrMg3", "space_group": "Cmmm", "property": "relaxed structure and formation energy", "method": {"name": "r²SCAN", "program": "dft", "known_error": "On alloys and other crystals with few anions or none in our tests, it missed measured formation enthalpies by 0.05 eV per atom and volumes by 1.5% on average. Its competing phases and elements may have used any of our builds. Put on one zero, their energies agreed within 0.13 meV per atom in nine of ten, but about one magnetic run in fifty ended in another state."}, "notes": ["The hull is built from a list of measured and predicted phases of these elements, in the same method. Most of those were relaxed by a learned potential and then loosely by DFT, which in a few left the potential's cell as it was.", "The states at the Fermi level are averaged over about 0.1 eV.", "A label such as Ba1 counts that element's sites, in the structure's order.", "The formation energy is relative to bcc Ba, fcc Sr (ferromagnetic in r²SCAN, unlike the real metal; the moments lower that metal by about 8 meV per Sr atom) and hcp Mg.", "Our list of phases has no other structure of this formula, so none was compared."], "caution": "Some of these results are doubtful; see the notes after them.", "structure": {"cell": {"a": 11.783, "b": 12.671, "c": 8.615}, "sites": [["Ba", "4g", 0.2632, 0, 0], ["Ba", "4h", 0.2679, 0, 0.5], ["Ba", "4i", 0, 0.2302, 0], ["Sr", "4j", 0, 0.2288, 0.5], ["Mg", "4k", 0, 0, 0.2577], ["Mg", "8m", 0.25, 0.25, 0.2599]], "relaxed_in": "r²SCAN", "before_relaxation": {"source": "a calculated one from the Alexandria database", "space_group": "Cmmm", "cell": {"a": 11.659, "b": 12.743, "c": 8.555}, "sites": [["Ba", "4g", 0.2702, 0, 0], ["Ba", "4h", 0.2746, 0, 0.5], ["Ba", "4i", 0, 0.2271, 0], ["Sr", "4j", 0, 0.2274, 0.5], ["Mg", "4k", 0, 0, 0.2567], ["Mg", "8m", 0.25, 0.25, 0.2576]]}}, "values": {"formation_energy_eV_per_atom": -0.008, "energy_above_hull_meV_per_atom": 66, "cohesive_energy_eV_per_atom": 1.87, "band_gap_eV": 0.0, "states_at_fermi_level_per_eV_per_atom": 0.76, "unenhanced_sommerfeld_coefficient_mJ_per_K2_per_mol_of_atoms": 1.78, "density_g_per_cm3": 2.96, "volume_Å3_per_atom": 45.94, "magnetic_order": "antiferromagnetic", "kind_of_order_is_decided_in_this_method": true, "net_moment_μB_per_formula_unit": 0.0, "dimensions_of_bonding": 3, "is_polar": false, "nearest_neighbours_Å": {"Sr–Mg": 3.57, "Ba–Mg": 3.67}, "neighbours": {"Ba1": "6 Mg (2 at 3.81 and 4 at 3.88 Å) and 6 Ba (2 at 4.26, 2 at 4.31 and 2 at 4.41 Å)", "Ba2": "6 Mg (2 at 3.78 and 4 at 3.79 Å), 4 Sr (2 at 4.29 and 2 at 4.39 Å) and 2 Ba at 4.31 Å", "Ba3": "6 Mg (2 at 3.67 and 4 at 3.71 Å), 4 Ba (2 at 4.26 and 2 at 4.41 Å) and 2 Sr at 4.31 Å", "Sr": "6 Mg (2 at 3.57 and 4 at 3.61 Å) and 6 Ba (2 at 4.29, 2 at 4.31 and 2 at 4.39 Å)", "Mg1": "2 Sr at 3.57 Å and 6 Ba (2 at 3.67, 2 at 3.78 and 2 at 3.81 Å)", "Mg2": "2 Sr at 3.61 Å and 6 Ba (2 at 3.71, 2 at 3.79 and 2 at 3.88 Å)"}, "lowest_mixture_of_other_formulas": [{"formula": "BaMg2", "space_group": "P6_3/mmc", "share_of_atoms": 0.357, "formation_energy_eV_per_atom": -0.097, "structure_is_from": "the Materials Project"}, {"formula": "Ba13Sr2", "space_group": "P-1", "share_of_atoms": 0.357, "formation_energy_eV_per_atom": -0.022, "structure_is_from": "Alexandria"}, {"formula": "SrMg2", "space_group": "P6_3/mmc", "share_of_atoms": 0.286, "formation_energy_eV_per_atom": -0.111, "structure_is_from": "the Materials Project"}], "energy_above_that_mixture_meV_per_atom": 66}, "notes_on_the_results": {"notes": ["DFT reaches this structure both by itself and after a learned potential has taken the relaxation's first steps. No distortion of lower symmetry was looked for, except any that an order of spins or orbitals brings, so the crystal may be unstable against one.", "Only some starts reach its moments, and DFT often gives such a metal moments that the real one lacks, so this one's may not be real."]}, "run_times": {"relaxation_and_ground_state": ["The learned potential PET-MAD, first guess at the structure, which DFT may not use (14 atoms): 13 s on 4 vCPUs (Intel Xeon).", "r²SCAN single point, 4 runs (14 atoms): from 13 s (48 k-points, light settings) to 37 s (3×3×3 k-mesh, spin-polarised) on 4 vCPUs (AMD EPYC), summing to 96 s.", "r²SCAN single point, 7 runs (spin-polarised, light settings): from 16 s (14 atoms, 48 k-points) to 44 s (28 atoms, 3×3×3 k-mesh) on 16 vCPUs (AMD EPYC), summing to 3.2 min.", "r²SCAN relaxation, 4 runs (14 atoms): from 12 s (32 k-points, 4 steps) to 2.1 min (144 k-points, spin-polarised, 5 steps) on 16 vCPUs (AMD EPYC), summing to 3.2 min.", "r²SCAN single point with band energies (14 atoms, 144 k-points, bands at 84 k-points, spin-polarised): 1.9 min on 16 vCPUs (AMD EPYC).", "Together these used 2.3 vCPU-hours."]}}